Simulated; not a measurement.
{"formula": "PdCu2Au", "space_group": "Fm-3m", "property": "relaxed structure and formation energy", "method": {"name": "r²SCAN", "program": "dft", "known_error": "On alloys and other crystals with few anions or none in our tests, it missed measured formation enthalpies by 0.05 eV per atom and volumes by 1.5% on average. Its competing phases and elements may have used any of our builds. Put on one zero, their energies agreed within 0.13 meV per atom in nine of ten, but about one magnetic run in fifty ended in another state."}, "notes": ["A learned potential took the relaxation's first steps, and DFT finished it. No distortion of lower symmetry was looked for, except any that an order of spins or orbitals brings, so the crystal may be unstable against one.", "The values with spin–orbit coupling rest on a further run, with no atom moved. All the others leave it out.", "The hull is built from a list of measured and predicted phases of these elements, in the same method. Most of those were relaxed by a learned potential and then loosely by DFT, which in a few left the potential's cell as it was.", "In our tests the cohesive energies of 22 transition metals missed by 0.4 eV per atom on average, and a compound carries its elements' errors in proportion.", "The states at the Fermi level are averaged over about 0.1 eV.", "The formation energy is relative to fcc Pd (ferromagnetic in r²SCAN, unlike the real metal; the moments lower that metal by about 10 meV per Pd atom), fcc Cu and fcc Au.", "The relaxed crystal is itself among the listed phases, one from the Materials Project."], "caution": "Some of these results are doubtful; see the notes after them.", "values": {"formation_energy_eV_per_atom": -0.126, "energy_above_hull_meV_per_atom": 14, "cohesive_energy_eV_per_atom": 3.95, "band_gap_eV": 0.0, "states_at_fermi_level_per_eV_per_atom": 0.28, "unenhanced_sommerfeld_coefficient_mJ_per_K2_per_mol_of_atoms": 0.67, "density_g_per_cm3": 12.95, "volume_Å3_per_atom": 13.8, "magnetic_order": "none", "formation_energy_with_spin_orbit_eV_per_atom": -0.134, "band_gap_with_spin_orbit_eV": 0.0, "states_at_fermi_level_with_spin_orbit_per_eV_per_atom": 0.28, "dimensions_of_bonding": 3, "is_polar": false, "nearest_neighbours_Å": {"Cu–Au": 2.62, "Pd–Cu": 2.62}, "neighbours": {"Pd": "8 Cu at 2.62 Å and 6 Au at 3.02 Å", "Cu": "4 Pd at 2.62 Å, 4 Au at 2.62 Å and 6 Cu at 3.02 Å", "Au": "8 Cu at 2.62 Å and 6 Pd at 3.02 Å"}, "lowest_mixture_of_other_formulas": [{"formula": "Pd2Cu3Au", "space_group": "Cmmm", "share_of_atoms": 0.5, "formation_energy_eV_per_atom": -0.133, "structure_is_from": "Alexandria"}, {"formula": "PdCu3Au2", "space_group": "P4/nmm", "share_of_atoms": 0.5, "formation_energy_eV_per_atom": -0.115, "structure_is_from": "our own calculations"}], "energy_above_that_mixture_meV_per_atom": -2}, "structure": {"cell": {"a": 6.044}, "sites": [["Pd", "4a", 0, 0, 0], ["Cu", "8c", 0.25, 0.25, 0.25], ["Au", "4b", 0.5, 0.5, 0.5]], "relaxed_in": "r²SCAN", "before_relaxation": {"source": "a calculated one from the Materials Project", "space_group": "Fm-3m", "cell": {"a": 6.048}, "sites": [["Pd", "4a", 0, 0, 0], ["Cu", "8c", 0.25, 0.25, 0.25], ["Au", "4b", 0.5, 0.5, 0.5]]}}, "notes_on_the_results": {"notes": ["In a separate calculation of its elastic constants at 0 K, a strain lowered the structure's energy, so it came out mechanically unstable. These values are for it undistorted.", "The crystal lies 14 meV per atom above another structure of this formula, one from OQMD in space group I4/mmm. That structure has a formation energy of −0.140 eV per atom and 13.8 Å³ per atom, and is listed with 4 atoms in its primitive cell. On its own mesh of k-points, that structure's gap is zero in r²SCAN.", "No lower state came from starting with parallel spins."]}, "run_times": {"relaxation_and_ground_state": ["The learned potential PET-MAD, first guess at the structure, which DFT may not use (4 atoms): 15 s on 4 vCPUs (AMD EPYC).", "r²SCAN single point, 4 runs (4 atoms): from 4 s (8×8×8 k-mesh, light settings) to 6 s (6×6×6 k-mesh, spin-polarised) on 4 vCPUs (Intel Xeon), summing to 20 s.", "r²SCAN relaxation, 2 runs (4 atoms, 5 steps): 9 s (9×9×9 k-mesh) and 14 s (16×16×16 k-mesh) on 4 vCPUs (Intel Xeon).", "r²SCAN single point with band energies (4 atoms, 9×9×9 k-mesh, bands at 132 k-points): 9 s on 4 vCPUs (Intel Xeon).", "r²SCAN single point with density of states (4 atoms, 14×14×14 k-mesh): 11 s on 4 vCPUs (Intel Xeon).", "r²SCAN+SOC single point with density of states (4 atoms, 14×14×14 k-mesh): 17 s on 16 vCPUs (Intel Xeon).", "Together these used 9.7 vCPU-minutes."]}}